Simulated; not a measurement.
{"formula": "Ba2PdO3", "space_group": "Immm", "property": "quasiparticle band gap", "method": {"name": "G₀W₀ from HSE06 with the DFT code's correction for the incomplete basis, without phonons or spin–orbit coupling, but for the values that name the coupling", "program": "The DFT code, with the basis correction from", "known_error": "In our tests on 16 compounds of Ru, Pd, Os or Pt, G₀W₀ from HSE06 with the basis correction and the self-energy's diagonal alone missed 11 measured band gaps by 0.3 eV on average (by 53% in the median) and by 0.7 at worst, and was too wide in 10 and too narrow in 1. It lay from 0.14 eV above to 1.04 eV above the 5 measured optical gaps, which excitons can lower, and differed from them by 27% in the median. Spin–orbit coupling was included in 3 of those tests. No compound in those tests contains O, or has a measured gap over 2 eV, so the error may be larger here."}, "notes": ["For the gap with spin–orbit coupling, each band edge is moved as the coupling moves it in r²SCAN.", "Coordinates of k are in the reciprocal axes of the conventional cell."], "structure": {"cell": {"a": 3.847, "b": 4.102, "c": 13.313}, "sites": [["Ba", "4i", 0, 0, 0.3546], ["Pd", "2a", 0, 0, 0], ["O", "2d", 0.5, 0, 0.5], ["O", "4i", 0, 0, 0.1546]], "relaxed_in": "r²SCAN", "starting_structure": "a measured one from the Crystallography Open Database"}, "values": {"band_gap_eV": 2.31, "gap_type": "indirect", "valence_top_at": "zone-boundary point k = (0.5, 0.5, 0)", "conduction_bottom_at": "zone-boundary point k = (0, 0, 1)", "least_direct_gap_eV": 2.71, "least_direct_gap_at": "zone-boundary point k = (0, 0, 1)", "numerical_error_eV": 0.25, "quasiparticle_weight_at_valence_top": 0.77, "quasiparticle_weight_at_conduction_bottom": 0.79, "gap_between_the_same_states_in_HSE06_eV": 1.68, "gap_between_the_same_states_with_bare_exchange_eV": 10.5, "band_gap_with_spin_orbit_eV": 2.32, "least_direct_gap_with_spin_orbit_eV": 2.7}, "ground_state": {"method": "r²SCAN", "program": "dft", "energy_above_hull_meV_per_atom": 0, "band_gap_eV": 0.29, "magnetic_order": "none"}, "notes_on_the_results": {"notes": ["On 144 k-points, with the screening and the empty bands cut off at 100 eV, G₀W₀'s gap is an unconverged 2.11 eV between the final edge states. Extrapolating the mesh, from 64 and 144 points, changes that by 0.00 eV. The DFT code's own correction for the incomplete basis, taken from two further runs on that finer mesh, one without it and one with it and with the program's own choice of bands and screening cutoff, changes it by +0.20 eV. The numerical error is about ±0.25 eV, mostly from the basis. The basis's share of that error isn't measured for this crystal, but is taken as 40% of the correction, and at least 0.25 eV.", "The compact d levels of Pd converge very slowly with the basis in GW, so where they form a band edge, the gap rests on the DFT code's correction for that basis, and may be off by a few tenths of an eV. Its accuracy isn't established for Pd, where the error may be larger.", "Spin–orbit coupling changes r²SCAN's gap by under 0.02 eV.", "As is usual, this G₀W₀ takes only the self-energy's diagonal, and linearises the quasiparticle equation. The weights Z are from the runs without the basis correction.", "The DFT code gives the quasiparticle levels and their correction for the basis, and our own scripts extrapolate them in k-points and interpolate them onto a denser mesh of k-points."]}, "run_times": {"this_property": ["G₀W₀@HSE06 quasiparticle energies with their ground state (6 atoms, 64 k-points, 266 bands, 100 eV screening cutoff): 41 s on 4 vCPUs (AMD EPYC).", "G₀W₀@HSE06 quasiparticle energies with their ground state (6 atoms, 144 k-points, 266 bands, 100 eV screening cutoff): 35 s on 16 vCPUs (AMD EPYC).", "r²SCAN single point with band energies (6 atoms, 240 k-points, bands at 47 k-points): 8 s on 4 vCPUs (AMD EPYC).", "G₀W₀@HSE06 quasiparticle energies without the basis correction, with their ground state (6 atoms, 144 k-points, 266 bands, 100 eV screening cutoff): 3.2 min on 4 vCPUs (Intel Xeon).", "G₀W₀@HSE06 quasiparticle energies with the basis correction, with their ground state (6 atoms, 144 k-points, 172 bands, 100 eV screening cutoff): 2.4 min on 4 vCPUs (Intel Xeon).", "r²SCAN+SOC single point with band energies (6 atoms, 147 k-points, with a search for the band edges over many further k-points): 11 s on 16 vCPUs (AMD EPYC).", "Together these used 38 vCPU-minutes."]}}